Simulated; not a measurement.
{"formula": "ZnGa3ON3", "space_group": "P1", "property": "quasiparticle band gap", "method": {"name": "G₀W₀ from r²SCAN with the DFT code's correction for the incomplete basis and the self-energy's off-diagonal terms, without phonons or spin–orbit coupling, but for the values that name the coupling", "program": "The DFT code, with the basis correction and the off-diagonal terms from", "known_error": "In our tests on 8 compounds of Zn, G₀W₀ from r²SCAN with the basis correction and the self-energy's diagonal alone missed 4 measured band gaps by 0.3 eV on average (by 11% in the median) and by 0.6 at worst, and was too wide in 3 and too narrow in 1. It lay from 0.13 eV below to 1.20 eV above the 4 measured optical gaps, which excitons can lower, and differed from them by 18% in the median. Spin–orbit coupling was included in those tests. This record also has the off-diagonal terms, which usually narrow the gaps of Zn's oxides. With them and with spin–orbit coupling, in 3 compounds of Zn, G₀W₀ from r²SCAN missed 3 measured band gaps by 0.2 eV on average (by 9% in the median) and by 0.3 at worst, and was too wide in 2 and too narrow in 1."}, "notes": ["For the gap with spin–orbit coupling, each band edge is moved as the coupling moves it in r²SCAN.", "Excitons absorb light below this gap: by some tens of meV in a covalent semiconductor, by up to several tenths of an eV in an oxide, and by 1 to 4 eV where molecular ions or separate groups, such as NO₂⁻ or VO₄³⁻, hold them.", "Coordinates of k are in the reciprocal axes of the conventional cell."], "caution": "Some of these results are doubtful; see the notes after them.", "values": {"band_gap_eV": 3.05, "gap_type": "direct, or nearly so", "valence_top_at": "Γ", "conduction_bottom_at": "Γ", "least_direct_gap_eV": 3.05, "numerical_error_eV": 0.25, "quasiparticle_weight_at_valence_top": 0.78, "quasiparticle_weight_at_conduction_bottom": 0.82, "gap_between_the_same_states_in_r²SCAN_eV": 1.68, "gap_between_the_same_states_with_bare_exchange_eV": 9.8, "band_gap_with_spin_orbit_eV": 3.05, "least_direct_gap_with_spin_orbit_eV": 3.05}, "structure": {"cell": {"a": 6.395, "b": 6.395, "c": 10.393, "alpha": 90.03, "beta": 90.05, "gamma": 119.99}, "sites": [["Zn", "1a", 0, 0, 0], ["Zn", "1a", 0.1609, 0.8238, 0.2469], ["Zn", "1a", 0.4902, 0.496, 0.4992], ["Zn", "1a", 0.6615, 0.8387, 0.7503], ["Ga", "1a", 0.1494, 0.3239, 0.7559], ["Ga", "1a", 0.1569, 0.3376, 0.2557], ["Ga", "1a", 0.1579, 0.8303, 0.7543], ["Ga", "1a", 0.4832, 0.9973, 0.0055], ["Ga", "1a", 0.4829, 0.487, 0.0044], ["Ga", "1a", 0.5011, 0.0031, 0.5057], ["Ga", "1a", 0.6481, 0.828, 0.2561], ["Ga", "1a", 0.6577, 0.3231, 0.7541], ["Ga", "1a", 0.6584, 0.3285, 0.2543], ["Ga", "1a", 0.983, 0.4841, 0.5039], ["Ga", "1a", 0.985, 0.0023, 0.5061], ["Ga", "1a", 0.9913, 0.4963, 0.0042], ["O", "1a", 0.1554, 0.8286, 0.4501], ["O", "1a", 0.4846, 0.4846, 0.7016], ["O", "1a", 0.6442, 0.8216, 0.9498], ["O", "1a", 0.9831, 1.0011, 0.1995], ["N", "1a", 0.1498, 0.326, 0.4403], ["N", "1a", 0.1599, 0.338, 0.9402], ["N", "1a", 0.16, 0.8228, 0.9407], ["N", "1a", 0.4841, 0.9993, 0.69], ["N", "1a", 0.4898, 0.4957, 0.1915], ["N", "1a", 0.4992, 0.0016, 0.1899], ["N", "1a", 0.6564, 0.3294, 0.9406], ["N", "1a", 0.6594, 0.3262, 0.4404], ["N", "1a", 0.6602, 0.8367, 0.441], ["N", "1a", 0.9837, 0.4865, 0.19], ["N", "1a", 0.9896, 0.4962, 0.6905], ["N", "1a", 0.9998, 0.9996, 0.6908]], "relaxed_in": "r²SCAN", "starting_structure": "a calculated one from the Open Quantum Materials Database"}, "ground_state": {"method": "r²SCAN", "program": "dft", "energy_above_hull_meV_per_atom": 32, "band_gap_eV": 1.68, "magnetic_order": "none"}, "notes_on_the_results": {"notes": ["Other k-points, in another valley or along a flat band, lie so near an edge in energy that whether the gap is direct is too close to tell. Taken at face value, the valence band is 0.03 eV lower at the zone-boundary point k = (0, 0, 0.5) than at Γ.", "On 18 k-points, with the screening and the empty bands cut off at 100 eV, G₀W₀'s gap is an unconverged 2.71 eV between the two states that form the edges with the basis correction, but before the bands mix. Extrapolating the mesh, from 8 and 18 points, changes that by +0.05 eV. The DFT code's own correction for the incomplete basis, taken from two further runs on that finer mesh, one without it and one with it and with the program's own choice of bands and screening cutoff, changes it by +0.34 eV. The self-energy's off-diagonal terms, which let the bands mix, are from one more run on that mesh, and change the gap by −0.06 eV. The numerical error is about ±0.25 eV, mostly from the basis. The basis's share of that error isn't measured for this crystal, but is taken as 40% of the correction, and at least 0.25 eV. That of the mixing isn't estimated, and is left out.", "Where r²SCAN mixes Zn's filled 3d levels into the valence top, the off-diagonal terms can undo part of that and raise the top, though no second code has checked by how much.", "The weights Z, the gaps between the same states and any remark on the bands' order are for the states before they mix.", "The compact d levels of Zn converge very slowly with the basis in GW, so where they form a band edge, the gap rests on the DFT code's correction for that basis, and may be off by a few tenths of an eV. Its accuracy isn't established for Zn, where the error may be larger.", "Spin–orbit coupling changes r²SCAN's gap by under 0.02 eV.", "The quasiparticle equation is linearised, but for the off-diagonal terms' effect, which is the difference between its roots with and without them. The weights Z are from the runs without the basis correction.", "The DFT code gives the quasiparticle levels and their correction for the basis, and our own scripts extrapolate them in k-points and interpolate them onto a denser mesh of k-points."]}, "run_times": {"this_property": ["G₀W₀@r²SCAN quasiparticle energies with their ground state (32 atoms, 8 k-points, 980 bands, 100 eV screening cutoff): 30 s on 16 vCPUs (AMD EPYC).", "G₀W₀@r²SCAN quasiparticle energies with their ground state (32 atoms, 18 k-points, 980 bands, 100 eV screening cutoff): 92 s on 60 vCPUs (Intel Xeon).", "r²SCAN single point with band energies (32 atoms, 32 k-points, bands at 11 k-points): 14 s on 16 vCPUs (AMD EPYC).", "G₀W₀@r²SCAN quasiparticle energies without the basis correction, with their ground state (32 atoms, 18 k-points, 980 bands, 100 eV screening cutoff): 18 min on 4 vCPUs (Intel Xeon).", "G₀W₀@r²SCAN quasiparticle energies with the basis correction, with their ground state (32 atoms, 18 k-points, 645 bands, 101 eV screening cutoff): 25 min on 4 vCPUs (Intel Xeon).", "G₀W₀@r²SCAN quasiparticle energies with the basis correction and off-diagonal terms, with their ground state (32 atoms, 18 k-points, 645 bands, 101 eV screening cutoff): 8.5 min on 4 vCPUs (Intel Xeon).", "r²SCAN+SOC single point with band energies (32 atoms, 32 k-points, with a search for the band edges over many further k-points): 58 s on 16 vCPUs (AMD EPYC).", "Together these used 5.4 vCPU-hours."]}}